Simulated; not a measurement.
{"formula": "Ta2NiP", "space_group": "P2_1/m", "property": "electric field gradients and quadrupole couplings", "method": {"name": "r²SCAN", "program": "our DFT code", "known_error": "In our tests on 74 crystals, 83 quadrupole couplings of various elements lay typically 10% from the measured ones, and within 25% four times in five, though small ones can be far off."}, "notes": ["The gradients are for atoms at rest. Vzz is the tensor's principal value of largest size. A coupling is the size of eQVzz/h, for the isotope's tabulated quadrupole moment Q (Stone, IAEA, INDC(NDS)-0833, 2021). A site's number counts its element's sites in the structure's order.", "Spin–orbit coupling is left out, which can move the gradients at and beside Ta. In our tests it moved some heavy elements' by next to nothing, and Bi's in Bi₂Se₃ by over half.", "The gradient at Ni is less sure than the known error says. In our repeats of gradients over 0.3 × 10²¹ V/m² that passed our other checks, our DFT code's and VASP's sizes differed by over a quarter at 17 of 48 sites of Ni and 12 of 44 of Ir, against 4% of all others."], "caution": "Some of these results are doubtful; see the notes after them.", "structure": {"cell": {"a": 4.991, "b": 3.481, "c": 6.984, "beta": 110.12}, "sites": [["Ta", "2e", 0.19, 0.25, 0.4242], ["Ta", "2e", 0.1949, 0.25, 0.9238], ["Ni", "2e", 0.638, 0.25, 0.7829], ["P", "2e", 0.6411, 0.25, 0.2845]], "relaxed_in": "r²SCAN", "starting_structure": "a calculated one, made by putting other elements into a structure from the Materials Project or the Crystallography Open Database and relaxing it with the learned potential PET-OMat"}, "values": {"sites": {"Ta1": {"Vzz_1e21_V_per_m2": -2.97, "asymmetry": 0.75, "isotope": "181Ta", "quadrupole_coupling_size_MHz": 228, "highest_NQR_line_MHz": 45.9}, "Ta2": {"Vzz_1e21_V_per_m2": -10.2, "asymmetry": 0.37, "isotope": "181Ta", "quadrupole_coupling_size_MHz": 782, "highest_NQR_line_MHz": 165}, "Ni": {"Vzz_1e21_V_per_m2": -2.12, "asymmetry": 0.66, "Vzz_axis": "at 87° to its shortest bond (to P)", "isotope": "61Ni", "quadrupole_coupling_size_MHz": 8.29, "highest_NQR_line_MHz": 4.43}, "P": {"Vzz_1e21_V_per_m2": 0.9, "asymmetry": 0.78}}}, "ground_state": {"method": "r²SCAN", "program": "our DFT code", "energy_above_hull_meV_per_atom": 0, "magnetic_order": "none"}, "notes_on_the_results": {"notes": ["By Löwdin's projections, Ni's d orbitals hold 8.80 electrons, and dxy + dx²−y² − (dxz + dyz)/2 − dz² is −0.06, with z along the axis of Vzz. These counts move charge from anions to cations, so they compare only between sites with like neighbours, and to about 0.03 electron. A positive imbalance makes Vzz more positive, but uneven p orbitals, which aren't counted, often outweigh it.", "At Ta1, Ta2 and P, a coarser mesh of k-points may change the gradient by up to a quarter, or by 0.04 × 10²¹ V/m² where it is small."]}, "run_times": {"this_property": ["Our DFT code, r²SCAN single point with electric field gradients, 2 runs (8 atoms): 18 s (1,584 k-points) and 34 s (3,360 k-points) on 16 vCPUs (AMD EPYC).", "Our DFT code, r²SCAN single point (8 atoms, 756 k-points): 14 s on 16 vCPUs (AMD EPYC).", "Together these used 18 vCPU-minutes."]}}